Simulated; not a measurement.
{"formula": "Cs3As", "space_group": "P6_3cm", "property": "the band gap in LAK, TASK, mTASK or HLE17, semilocal stand-ins for a hybrid", "method": {"name": "a meta-GGA made for gaps, starting from the crystal as relaxed in r²SCAN+rVV10", "program": "VASP 6.6.1", "settings": {"functional": "TASK"}, "run_in": "TASK", "in_general": "Each meta-GGA is self-consistent on the ground state's structure and magnetic order, without spin–orbit coupling. Against measured gaps, our mean signed errors for s–p semiconductors and for insulators over 4.5 eV were: TASK +0.1 and −0.5 eV, mTASK +0.4 and +0.5, LAK −0.2 and −2.4, HLE17 −0.3 and −1.7, and r²SCAN −0.6 and −2.5. All were low for oxides with empty d shells, and TASK averaged −0.7 in oxides and fluorides. VASP gives the levels, and our own scripts find the band edges. Any check in GPAW calls Libxc through a wrapper of our own for LAK and HLE17, and makes some of its PAW files afresh.", "caveats": ["Where Na or a heavier alkali is a main cation, and any other metal is Bi or of groups 1 and 2, TASK can make a gap far too wide."]}, "notes": ["Where Na or a heavier alkali is a main cation, and any other metal is Bi or of groups 1 and 2, TASK can make a gap far too wide. TASK gives CsK₂Sb 2.9 eV, for a measured 1.2 (as quoted by Aryal et al., 2025). In our 19 such crystals to which r²SCAN gives under 3.5 eV, TASK lay 1.1 eV over HSE06 on average, though HSE06 may itself be too low."], "structure": {"cell": {"a": 10.652, "c": 11.097}, "sites": [["Cs", "2a", 0, 0, 0], ["Cs", "4b", "1/3", "2/3", 0.1554], ["Cs", "6c", 0.29, 0, 0.2556], ["Cs", "6c", 0.3705, 0, 0.926], ["As", "6c", 0.3271, 0, 0.5894]], "relaxed_in": "r²SCAN+rVV10", "starting_structure": "a measured one from the Crystallography Open Database"}, "values": {"band_gap_in_TASK_in_eV": 1.9, "excess_of_the_least_direct_gap_over_the_band_gap_in_TASK_in_eV": 0}, "notes_on_the_results": {"notes": ["Band gap in TASK, by VASP, on the structure that r²SCAN+rVV10 gave: 1.90 eV, direct, at Γ.", "Band gap in r²SCAN+rVV10 itself, by our DFT code in the ground state: 0.39 eV, indirect, from a point near k = (0.25, 0, 0) to Γ. Here k is in the reciprocal axes of the conventional cell."]}, "run_times": {"this_calculation": ["VASP, TASK ground state and band-edge search (24 atoms, 3×3×3 k-mesh): 14 min on 16 vCPUs (AMD EPYC)."]}}